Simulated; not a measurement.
{"formula": "SrBi2O4", "space_group": "C2/m", "property": "point defect", "of": {"defect": "Bi vacancy", "site": ["Bi", "4i", 0.101, 0, 0.8121]}, "method": {"name": "r²SCAN+rVV10 supercell at one k-point, searched from several starting structures in PBEsol, corrected for its size, and set against HSE06's band edges", "program": "VASP 6.6.1, with our DFT code for the band edges and the permittivity, and pydefect 0.10.1 for the correction", "known_error": "This sort of defect wasn't checked systematically, but donors' levels deeper than 0.1 eV were 0.4 eV from measured ones on average, and anion vacancies' 0.6 eV; formation energies were 0.5 eV off for Schottky and Frenkel pairs, nearly all in halides, and a like calculation of neutral oxygen vacancies was 0.8 eV off."}, "notes": ["Each charge's spin was chosen at a k-point that splits degenerate levels, and in PBEsol unless another came close there, so a higher one may be the true one. Only the nearest neighbours are listed, so longer bonds may be left out. An element's sites are numbered in the order in which the structure lists them.", "The remaining notes are on the crystal's structure and ground state.", "Without spin–orbit coupling, a wide gap in r²SCAN+rVV10 of an oxide of Bi is typically within about 10% of the measured edge of absorption.", "With spin–orbit coupling a gap in r²SCAN+rVV10 is usually too narrow, so it needn't be nearer the real one than the gap without."], "caution": "Some of these results are doubtful; see the notes after them.", "values": {"stable_charges": null, "transition_levels": null, "formation_energy_with_fermi_level_at_valence_band_top_eV": null, "formation_energy_with_fermi_level_in_mid_gap_eV": null}, "structure": {"cell": {"a": 19.22, "b": 4.328, "c": 5.991, "beta": 93.55}, "sites": [["Sr", "4i", 0.2349, 0, 0.2605], ["Bi", "4i", 0.101, 0, 0.8121], ["Bi", "4i", 0.4248, 0, 0.7258], ["O", "4i", 0.0914, 0, 0.1713], ["O", "4i", 0.2056, 0, 0.8501], ["O", "4i", 0.3267, 0, 0.5764], ["O", "4i", 0.4057, 0, 0.0739]], "relaxed_in": "r²SCAN+rVV10", "starting_structure": "a calculated one from the Materials Project"}, "ground_state": {"method": "r²SCAN+rVV10", "program": "our DFT code", "energy_above_hull_meV_per_atom": 0, "magnetic_order": "none"}, "notes_on_the_results": {"notes": ["Charges from +3 to −3 were calculated, in a supercell of 56 atoms whose images lie 10.5 Å apart. There, at one mean-value k-point, away from Γ, VASP relaxed 94 defect structures with PBEsol, and then, with r²SCAN+rVV10, the best at each charge that the defect held. A relaxation stops, often at its first step in the second functional, once it is predicted to gain under 4 meV more in the first or 8 meV in the second, and that gain is counted. One that runs out of steps may have up to 50 meV left. The size correction (after Kumagai and Oba) uses a static permittivity of 9 to 26 by axis. Each of two sites of Bi had its own search through the charges. The numbers here are for the site Bi1, on which the defect costs least in PBEsol at a charge of −3.", "The band edges are HSE06's, by our DFT code, 3.7 eV apart. Aligned by the mean electrostatic potential, HSE06's valence-band top lies 0.52 eV below r²SCAN+rVV10's, and its conduction-band bottom 0.18 eV above r²SCAN+rVV10's, whose gap is 3.03 eV with the supercell's settings. These values leave out spin–orbit coupling, which narrows the ground state's gap by 0.17 eV. Unless it is said below, a deep level stays put while those edges move, so its depth changes by that edge's shift.", "The defect's levels aren't settled, since at a charge of +3 and +2 the whole cell rearranged. Started from the same rearrangement, the perfect supercell gains nothing that matters in PBEsol, so the rearrangement is the defect's own, and reaches too far for this cell.", "The study goes on without counting those runs of the defect, so none of the numbers below is settled. As the Fermi level rises through the gap, the defect's charge goes from +2 to +1, then 0, then −1, then −2, then −3. (+2/+1) lies 0.30 eV above the valence-band top and 3.43 eV below the conduction-band bottom. (+1/0) lies 0.92 eV above the valence-band top and 2.81 eV below the conduction-band bottom. (0/−1) lies 1.85 eV above the valence-band top and 1.88 eV below the conduction-band bottom. (−1/−2) lies 2.31 eV above the valence-band top and 1.43 eV below the conduction-band bottom. (−2/−3) lies 2.74 eV above the valence-band top and 0.99 eV below the conduction-band bottom.", "At a charge of −3, its 4 nearest O (at first 2.01 to 2.28 Å away) move by 0.1 to 0.8 Å outwards. At a charge of −2, with one unpaired electron and 86% of the atoms' spin on one O, its 4 nearest O (at first 2.01 to 2.28 Å away) move by up to 0.6 Å outwards. At a charge of −1, one O atom nearby moves 1.0 Å away from the site, and then has 1 O at 1.50 Å, while 4 other O atoms move 0.5 to 0.8 Å. At a charge of 0, with one unpaired electron and 92% of the atoms' spin on two O, one O atom nearby moves 1.3 Å, and then has 1 O at 1.31 Å, while 2 other O atoms move 0.8 to 1.0 Å away from the site. At a charge of +1, with two unpaired electrons and 92% of the atoms' spin on two O, one O atom nearby moves 1.6 Å towards the site, and then has 1 O at 1.24 Å.", "Formation energy, not settled: 3.18 eV with the Fermi level in mid-gap (1.97 eV at the valence-band top and −1.10 eV at the conduction-band bottom), under the conditions of growth that favour the defect most, with a chemical potential, counted from the element at 0 K, of −1.88 eV for Bi, in equilibrium with O₂ gas at 1000 K and 1 bar and solid Sr₂Bi₂O₅ from the Materials Project. Under the conditions that favour it least, it costs 1.88 eV more. Where the energy is below zero, the defect would form until it had moved the Fermi level.", "At a charge of 0 the defect can capture an electron from the conduction-band bottom, which frees 1.88 eV. Its luminescence isn't settled, since its levels aren't, so these numbers are only for information. The atoms then rearrange, by 18.9 amu^½ Å in mass-weighted distance, and give 1.16 eV to phonons, so the emission peaks at 0.71 eV. Of that relaxation, 0.25 eV is the correction for the cell's size, mostly for the ions' polarisation beyond it. The motion and its forces are only those within the cell. An atom moves by 1.5 Å or more, so that distance is too long if a like site lies nearer. By the forces that set off that motion, the phonons' mean energy is 85 meV, and so the Huang–Rhys factor is 14. That makes the band 0.74 eV wide at half its height in the cold, and 0.77 eV at 300 K. The two states' parabolas cross 0.11 eV up, which is the classical barrier to capture without light. Any error in HSE06's gap passes into these energies.", "At a charge of +3, +2, +1, −1 and −2 at least one starting structure didn't settle, or rearranged the whole cell, and is left out. At a charge of −1 or above, the vacancy's holes can bond the anions around it in many ways. So further starting structures brought those anions together, or moved one towards the empty site. The most promising new structures, if any, were also relaxed in r²SCAN+rVV10, and count where it finds them clearly lower. A still lower one isn't ruled out. That near the valence-band top, and at so high a charge, (+2/+1) may not lie in the gap at all, given the error of the correction for the cell's size.", "The levels on the other site are only for information, and are from r²SCAN+rVV10's energies, counted from HSE06's valence-band top. On Bi2 it costs 0.37 eV more in mid-gap, and has (+2/+1) at 1.10 eV; (+1/0) at 1.43 eV; (0/−1) at 1.66 eV, though that isn't settled. On Bi2 the levels aren't settled, since at a charge of +3, +1, −2 and −3 the whole cell rearranged. Started from the same rearrangement, the perfect supercell gains nothing that matters in PBEsol, so the rearrangement is the defect's own, and reaches too far for this cell. So a lower state on another site may have been missed.", "These further numbers aren't settled. States at a charge of +3 and +2 aren't counted, since the whole cell rearranged. If they are counted, then by r²SCAN+rVV10's own states, at +3, +2, +1, 0, −1, −2 and −3, (+2/0) lies 0.93 eV above the valence-band top, and the uncounted state at a charge of +3 misses being stable by 0.08 eV."]}, "run_times": {"this_property": ["Our DFT code, r²SCAN single point, 2 runs (14 atoms): 7 s (36 k-points) and 18 s (160 k-points) on 4 vCPUs (AMD EPYC).", "Our DFT code, r²SCAN single point with band energies (14 atoms, 36 k-points, bands at 94 k-points): 7 s on 16 vCPUs (AMD EPYC).", "Our DFT code, r²SCAN single point with band energies, 3 runs (14 atoms): from 8 s (100 k-points, bands at 4 k-points) to 13 s (36 k-points, bands at 32 k-points) on 4 vCPUs (AMD EPYC), summing to 32 s.", "Our DFT code, HSE06 single point with band energies (14 atoms, 25 k-points, bands at 9 k-points): 52 s on 16 vCPUs (AMD EPYC).", "Our DFT code, r²SCAN DFPT Γ-point phonons, permittivity and Born charges with their ground state (14 atoms, 36 k-points, further k-points of its own for the field's response): 56 s on 4 vCPUs (AMD EPYC 9R45).", "pydefect, finite-size charge corrections, 103 runs: 2 to 4 s each on 4 vCPUs, summing to 4.0 min.", "Its runs, timed or not, include those on the perfect crystal, and any on an element, but not those behind its hull of competing phases."]}}